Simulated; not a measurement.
{"material": "amorphous SiO₂/largely crystalline HfO₂ with an oxide layer of 75% Cs and 25% Ga", "family": "dipole layers between amorphous silica and largely crystalline hafnia", "design": {"dopant": "Ga", "codopant": "Cs", "share": 75}, "added_cations_1e14_per_cm2": {"Cs": 5.44, "Ga": 1.81}, "method": "Learned potentials made this structure. NEP89 quenched the two films, and PET-MAD relaxed them, and then, with every mass set to 25 u, melted the middle of the stack at 5000 K, held it at 3200 K for 4.5 ps, cooled it to 1400 K in 9 ps and then to 100 K, and relaxed it. r²SCAN at 500 eV (PAW, Γ point, dipole correction) then relaxed it for up to 12 steps, towards 0.12 eV/Å. Atoms tagged 0 stayed where the potentials put them, and those tagged 2 moved as one body. The undoped stacks' and crystalline oxides' values were calculated beforehand in the DFT code, with the same PAW files. A threshold shift is the vacuum step of a blank, which is the same stack with a layer of HfO₂, less this stack's.", "check_against_measurements": "This method missed its check: for six elements, differences between mean shifts were 0.32 V off, where 0.25 was allowed and predicting no change gives 0.44. That supports a large change's direction, and not its size. The other quantities are unchecked. No measured shift was compared for Cs. No measured shift was compared for Ga.", "limits": "There is no silicon channel, gate metal or fixed charge, and the layer was put at the interface by hand. The potentials have no explicit long-range electrostatics. PET-MAD's energies favour large dipoles more than r²SCAN's do, so it probably exaggerates differences between layers. The slab's free faces can set its gap. The melt's height is fixed by an assumed volume for each oxide, which the added thickness mostly repeats.", "note": "This is one small glass. Its step scatters from glass to glass by 0.6 to 1.2 V, depending on the layer, so only the mean of many is a prediction. A state's shares are as the DFT code divides it among the atoms, and another division would give other shares.", "zero_of_the_shifts": "The blank only adds HfO₂ to HfO₂, which should shift nothing, yet its vacuum step lies 0.26 ± 0.05 V from that of the stack with no layer, for an unknown cause. So the zero of these shifts is unsure by about that much, and those from the blank were mostly more negative than the measured ones.", "threshold_shift_of_all_cells_V": {"mean": -1.679, "standard_error": 0.126, "cells": 123, "mean_from_the_stack_with_no_layer": -1.419}, "r2SCAN": {"vacuum_step_hafnia_less_silica_eV": 0.423, "slab_gap_eV": 3.576, "highest_filled_state_shares": {"O": 0.95, "Si": 0.0, "Hf": 0.04, "Cs": 0.0, "Ga": 0.0}, "lowest_empty_state_shares": {"O": 0.63, "Si": 0.19, "Hf": 0.01, "Cs": 0.12, "Ga": 0.05}, "threshold_shift_V": -1.34, "largest_force_left_eV_per_angstrom": 0.109, "dopants": {"Cs": {"effective_coordination_number": 5.86, "oxygen_bond_angstrom": 3.16, "share_of_its_oxygens_on_Si": 0.67, "share_of_its_oxygens_on_Hf": 0.37}, "Ga": {"effective_coordination_number": 3.96, "oxygen_bond_angstrom": 1.855, "share_of_its_oxygens_on_Si": 0.14, "share_of_its_oxygens_on_Hf": 0.71}}, "Si_O_Si_bridges": 45, "oxygens_on_one_Si": 6, "O_O_bonds": 0}, "structure_from_the_learned_potentials": {"cell_angstrom": [10.5, 10.5, 31.0], "elements": "O O O O O O O O O O Si O O Si O Si O Si Si Si O O Si O Si Si O O O O O O O O O Si Si Si Si O O O O Si Si Si Si O O O O O O Si O Si Si Si O Si Si O O O Si O O O O O O O O O Hf O O Hf O O O O Hf Hf O Hf Hf O O O O O O O Hf Hf Hf O O O Hf O O O O Hf O O O O O Hf Hf O O O O Hf O O O Hf Hf O O Hf Hf O O O Hf O Hf O O Hf Hf O Hf O Hf O O O Cs O Ga Cs O O Cs Cs Cs O Ga O O Cs", "tags": "11111101011001100110110011000111111010000000110010101101010001010100000021221212222211112112111112211221111222121222221121212211222221111121221111111111111111", "positions_angstrom": [[4.644, 6.945, 13.148], [4.882, 9.551, 13.028], [9.971, 3.395, 10.691], [0.615, 0.78, 10.891], [9.941, 5.865, 11.471], [10.283, 5.613, 14.095], [4.453, 9.65, 7.195], [7.939, 3.412, 17.067], [8.537, 1.467, 6.746], [9.036, 9.639, 11.113], [3.459, 5.958, 12.419], [7.376, 3.233, 5.434], [0.946, 4.693, 7.435], [3.079, 2.85, 13.04], [5.866, 0.218, 11.071], [6.876, 3.673, 9.357], [5.668, 2.308, 6.958], [5.354, 0.583, 12.568], [0.828, 2.448, 10.725], [7.638, 4.477, 6.474], [7.69, 4.598, 10.452], [6.977, 2.122, 9.82], [7.037, 1.801, 6.219], [3.736, 7.984, 9.254], [8.018, 1.776, 17.264], [10.116, 10.223, 10.033], [4.227, 7.091, 6.847], [0.634, 2.072, 7.027], [2.06, 8.692, 7.329], [8.797, 10.143, 13.703], [3.646, 4.426, 12.952], [3.925, 5.949, 10.849], [8.115, 1.314, 15.652], [1.912, 6.524, 12.599], [10.074, 7.994, 12.872], [10.15, 5.696, 7.459], [8.766, 8.947, 12.597], [1.544, 3.213, 7.765], [5.978, 0.838, 9.606], [6.539, 0.26, 5.842], [0.088, 8.867, 9.161], [5.784, 6.479, 8.824], [7.687, 3.846, 7.973], [4.573, 2.698, 8.084], [5.643, 8.164, 12.556], [4.782, 7.015, 9.976], [0.469, 8.68, 7.579], [9.09, 5.178, 6.334], [5.638, 7.936, 10.966], [5.279, 3.87, 8.999], [4.22, 1.738, 12.476], [10.352, 9.984, 6.803], [1.81, 2.79, 11.965], [7.505, 0.169, 14.658], [9.738, 0.863, 8.934], [0.199, 6.423, 12.831], [5.798, 6.813, 7.217], [9.336, 4.89, 10.353], [4.536, 1.378, 9.04], [9.944, 0.983, 7.333], [3.575, 8.362, 7.665], [7.291, 8.188, 12.792], [6.461, 5.6, 6.388], [2.676, 2.416, 14.484], [6.073, 9.755, 7.058], [6.539, 1.027, 13.574], [9.519, 5.755, 8.952], [6.605, 8.215, 6.906], [3.15, 3.108, 7.424], [6.627, 10.364, 8.474], [1.504, 2.949, 9.352], [10.481, 7.232, 7.062], [4.656, 1.31, 23.749], [9.845, 5.139, 21.971], [1.154, 8.031, 25.139], [1.152, 9.285, 23.556], [6.837, 6.057, 18.054], [6.403, 5.447, 24.038], [9.879, 10.428, 21.822], [1.156, 6.56, 23.751], [6.402, 4.072, 25.509], [8.15, 9.287, 23.556], [9.904, 5.449, 24.039], [4.656, 2.78, 25.14], [2.89, 7.956, 21.551], [1.18, 3.75, 21.524], [9.741, 1.122, 19.981], [10.025, 2.611, 21.432], [8.153, 6.563, 23.748], [1.486, 2.85, 19.412], [2.871, 2.611, 21.715], [1.157, 4.034, 23.559], [1.16, 0.152, 19.905], [4.676, 7.628, 19.749], [2.992, 6.408, 20.115], [1.133, 9.105, 21.37], [2.932, 1.232, 20.255], [2.906, 1.632, 25.566], [2.903, 4.073, 25.517], [6.369, 10.428, 21.818], [8.137, 3.699, 21.484], [9.899, 1.634, 25.566], [2.906, 6.884, 25.566], [8.214, 5.048, 20.001], [8.137, 10.337, 19.908], [6.405, 6.419, 20.085], [1.112, 5.283, 20.271], [6.403, 9.324, 25.514], [8.154, 1.315, 23.74], [4.654, 6.562, 23.747], [2.896, 10.462, 21.877], [9.901, 0.198, 24.039], [4.687, 3.793, 21.433], [6.402, 6.881, 25.565], [9.904, 6.883, 25.565], [4.66, 9.286, 23.554], [4.651, 4.035, 23.558], [2.903, 0.198, 24.039], [8.244, 7.599, 19.904], [6.361, 2.613, 21.663], [1.153, 1.31, 23.756], [4.654, 9.026, 21.369], [4.655, 8.031, 25.138], [6.831, 9.467, 15.384], [2.904, 9.324, 25.507], [8.154, 2.782, 25.135], [6.362, 1.196, 20.078], [6.673, 1.217, 17.981], [8.154, 4.039, 23.553], [6.408, 1.63, 25.563], [8.153, 8.032, 25.14], [9.902, 4.075, 25.51], [6.406, 0.195, 24.038], [2.99, 5.183, 21.876], [4.609, 2.405, 19.827], [9.914, 6.514, 20.398], [8.131, 9.026, 21.439], [10.05, 5.319, 18.085], [1.154, 2.783, 25.143], [4.536, 10.406, 19.852], [2.905, 5.445, 24.043], [9.899, 9.325, 25.511], [6.381, 7.902, 21.587], [4.714, 5.142, 19.953], [9.123, 8.549, 17.138], [8.075, 2.386, 19.919], [1.186, 4.541, 18.544], [4.693, 3.776, 17.164], [9.917, 7.915, 21.824], [1.014, 7.733, 19.829], [4.826, 8.703, 17.071], [0.245, 3.258, 15.555], [1.744, 10.106, 13.562], [6.439, 5.158, 21.862], [8.234, 4.874, 18.107], [2.613, 5.609, 18.207], [9.442, 1.299, 17.926], [7.454, 4.418, 13.755]]}, "structure_after_r2SCAN": {"cell_angstrom": [10.5, 10.5, 31.0], "elements": "O O O O O O O O O O Si O O Si O Si O Si Si Si O O Si O Si Si O O O O O O O O O Si Si Si Si O O O O Si Si Si Si O O O O O O Si O Si Si Si O Si Si O O O Si O O O O O O O O O Hf O O Hf O O O O Hf Hf O Hf Hf O O O O O O O Hf Hf Hf O O O Hf O O O O Hf O O O O O Hf Hf O O O O Hf O O O Hf Hf O O Hf Hf O O O Hf O Hf O O Hf Hf O Hf O Hf O O O Cs O Ga Cs O O Cs Cs Cs O Ga O O Cs", "tags": "11111101011001100110110011000111111010000000110010101101010001010100000021221212222211112112111112211221111222121222221121212211222221111121221111111111111111", "positions_angstrom": [[4.64, 6.922, 13.13], [4.865, 9.534, 12.998], [9.96, 3.395, 10.68], [0.598, 0.786, 10.89], [9.954, 5.878, 11.449], [10.308, 5.544, 14.051], [4.453, 9.65, 7.195], [7.89, 3.517, 16.94], [8.537, 1.467, 6.746], [9.036, 9.613, 11.102], [3.457, 5.936, 12.411], [7.376, 3.233, 5.434], [0.946, 4.693, 7.435], [3.08, 2.826, 13.012], [5.857, 0.187, 11.046], [6.876, 3.673, 9.357], [5.668, 2.308, 6.958], [5.331, 0.563, 12.537], [0.816, 2.451, 10.726], [7.638, 4.477, 6.474], [7.686, 4.602, 10.439], [6.977, 2.119, 9.805], [7.037, 1.801, 6.219], [3.736, 7.984, 9.254], [7.946, 1.884, 17.171], [10.109, 10.222, 10.042], [4.227, 7.091, 6.847], [0.634, 2.072, 7.027], [2.06, 8.692, 7.329], [8.79, 10.171, 13.66], [3.644, 4.4, 12.928], [3.917, 5.932, 10.834], [8.075, 1.397, 15.556], [1.912, 6.505, 12.575], [10.067, 7.973, 12.881], [10.15, 5.696, 7.459], [8.765, 8.936, 12.598], [1.544, 3.213, 7.765], [5.978, 0.838, 9.606], [6.539, 0.26, 5.842], [0.088, 8.867, 9.161], [5.784, 6.479, 8.824], [7.687, 3.846, 7.973], [4.573, 2.698, 8.084], [5.644, 8.144, 12.562], [4.777, 7.005, 9.981], [0.469, 8.68, 7.579], [9.09, 5.178, 6.334], [5.641, 7.91, 10.968], [5.279, 3.87, 8.999], [4.196, 1.715, 12.405], [10.352, 9.984, 6.803], [1.796, 2.804, 11.954], [7.492, 0.208, 14.609], [9.738, 0.863, 8.934], [0.209, 6.406, 12.823], [5.798, 6.813, 7.217], [9.329, 4.893, 10.361], [4.536, 1.378, 9.04], [9.944, 0.983, 7.333], [3.575, 8.362, 7.665], [7.293, 8.178, 12.777], [6.461, 5.6, 6.388], [2.697, 2.357, 14.449], [6.073, 9.755, 7.058], [6.521, 1.034, 13.51], [9.519, 5.755, 8.952], [6.605, 8.215, 6.906], [3.15, 3.108, 7.424], [6.627, 10.364, 8.474], [1.504, 2.949, 9.352], [10.481, 7.232, 7.062], [4.566, 1.424, 23.62], [9.755, 5.259, 21.838], [1.064, 8.145, 25.01], [1.061, 9.399, 23.426], [6.754, 6.155, 17.925], [6.312, 5.561, 23.909], [9.79, 10.557, 21.682], [1.066, 6.674, 23.622], [6.312, 4.186, 25.379], [8.06, 9.401, 23.427], [9.813, 5.562, 23.909], [4.565, 2.894, 25.011], [2.792, 8.077, 21.399], [1.097, 3.892, 21.397], [9.654, 1.245, 19.881], [9.951, 2.744, 21.286], [8.063, 6.677, 23.619], [1.411, 3.006, 19.255], [2.774, 2.736, 21.583], [1.067, 4.148, 23.43], [1.076, 0.296, 19.764], [4.594, 7.762, 19.606], [2.923, 6.536, 19.984], [1.042, 9.238, 21.233], [2.844, 1.366, 20.129], [2.815, 1.746, 25.437], [2.813, 4.187, 25.388], [6.279, 10.549, 21.687], [8.056, 3.828, 21.36], [9.809, 1.748, 25.437], [2.815, 6.998, 25.437], [8.144, 5.173, 19.867], [8.044, 10.461, 19.784], [6.312, 6.542, 19.961], [1.024, 5.435, 20.145], [6.313, 9.438, 25.385], [8.064, 1.429, 23.611], [4.564, 6.676, 23.618], [2.803, 10.582, 21.738], [9.811, 0.311, 23.91], [4.596, 3.914, 21.308], [6.312, 6.995, 25.436], [9.813, 6.997, 25.435], [4.57, 9.4, 23.424], [4.561, 4.149, 23.428], [2.813, 0.312, 23.909], [8.151, 7.724, 19.787], [6.278, 2.74, 21.533], [1.062, 1.424, 23.626], [4.558, 9.151, 21.243], [4.565, 8.145, 25.009], [6.825, 9.497, 15.324], [2.814, 9.438, 25.378], [8.063, 2.895, 25.006], [6.274, 1.329, 19.973], [6.583, 1.338, 17.85], [8.063, 4.153, 23.424], [6.318, 1.744, 25.434], [8.063, 8.146, 25.01], [9.812, 4.189, 25.381], [6.316, 0.309, 23.909], [2.901, 5.302, 21.734], [4.527, 2.54, 19.7], [9.824, 6.655, 20.295], [8.034, 9.151, 21.317], [9.97, 5.45, 17.926], [1.063, 2.897, 25.014], [4.449, 10.537, 19.725], [2.814, 5.559, 23.914], [9.808, 9.439, 25.382], [6.284, 8.024, 21.452], [4.627, 5.265, 19.818], [9.044, 8.618, 17.14], [7.99, 2.517, 19.786], [1.096, 4.706, 18.424], [4.644, 3.993, 17.082], [9.829, 8.046, 21.709], [0.89, 7.89, 19.684], [4.69, 9.124, 17.059], [0.284, 3.196, 15.59], [1.751, 10.076, 13.689], [6.36, 5.282, 21.716], [8.168, 4.989, 17.991], [2.519, 5.771, 18.069], [9.368, 1.395, 17.813], [7.499, 4.413, 13.94]]}, "run_times": ["melt and quench of 2 cells with the learned potential PET-MAD, 64 runs (158 atoms): 3,193 to 6,081 s each on 4 vCPUs (AMD EPYC).", "r²SCAN relaxation, 125 runs (158 atoms): 126 to 1,366 s each on 16 vCPUs (AMD EPYC, Intel Xeon).", "HSE06 single point, 4 runs (158 atoms): 643 to 978 s each on 16 vCPUs (AMD EPYC, Intel Xeon)."]}